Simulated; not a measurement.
{"formula": "Sr3Pd3In", "space_group": "Cmcm", "property": "optical response and colour of a metal", "method": {"name": "r²SCAN", "program": "dft", "known_error": "In our tests on 21 metals, its reflectance near 633 nm missed the measured one by 4 percentage points in the median, but by 19 to 28 in copper, TiN and AuAl₂, and in an earlier test by 38 in VN."}, "notes": ["The spectrum is that of independent particles, without local fields or spin–orbit coupling. The free electrons' damping isn't calculated, but taken as 0.1 eV. The transitions between bands are smeared by 0.1 eV, and their lifetimes, which would smooth peaks and dips, are left out.", "A reflectance is a flat surface's at normal incidence, and the colour is that of its mirror reflection in daylight. They and ε are means over polarisations. The film is free-standing and has that mean ε, and the sunlight is AM1.5G. The sphere is far smaller than the wavelength, and a value for a range is a mean over photon energy.", "The lowest plasmon is taken as the first energy at which ε₁ rises through zero with an ε₂ under 2, or under 5 if that zero is sharp. The strongest peak of energy loss can lie far higher."], "values": {"unscreened_plasma_energy_of_free_electrons_eV": 2.82, "least_unscreened_plasma_energy_over_polarisations_eV": 1.94, "polarisation_of_plasmon_and_onset": "along a", "lowest_plasmon_eV": 6.92, "interband_onset_eV": null, "reflectance_percent": {"450 nm": 40, "550 nm": 49, "633 nm": 55, "650 nm": 56}, "permittivity_at_633_nm": {"ε1": -4.8, "ε2": 9.4}, "interband_ε2": {"0.5 eV": 71, "0.75 eV": 51, "1 eV": 28, "1.25 eV": 19, "1.5 eV": 14, "2 eV": 9.1, "3 eV": 6.8, "5 eV": 3.1}, "plasmonic_quality_−ε1/ε2_at_633_nm": 0.51, "colour_CIELAB": {"L*": 76, "a*": 1, "b*": 10, "C*": 10}, "sunlight_absorbed_by_an_opaque_piece_percent": 40, "daylight_through_a_10_nm_film_percent": 45, "width_of_hyperbolic_range_eV": 0.0, "absorption_of_a_small_sphere_in_water_um2_per_um3": {"400 to 700 nm": 32, "700 to 1350 nm": 7.2}, "mean_interband_ε2_from_800_to_2500_nm": 34}, "structure": {"cell": {"a": 4.492, "b": 11.33, "c": 14.557}, "sites": [["Sr", "4c", 0, 0.0105, 0.25], ["Sr", "8f", 0, 0.2887, 0.1058], ["Pd", "4c", 0, 0.7074, 0.25], ["Pd", "8f", 0, 0.4234, 0.5887], ["In", "4a", 0, 0, 0]], "relaxed_in": "r²SCAN", "starting_structure": "a calculated one from the Alexandria database"}, "ground_state": {"method": "r²SCAN", "program": "dft", "energy_above_hull_meV_per_atom": 26, "magnetic_order": "none"}, "notes_on_the_results": {"notes": ["The free electrons' plasma energy is 2.82 eV (3.6 along a, 1.9 along b and 2.7 along c). The plasmon is given for light polarised along a, where the crystal conducts best. With the transitions between bands, the lowest plasmon lies at 6.92 eV, where that polarisation's ε₁ rises through zero and ε₂, with the free electrons' part, is 1.8. By axis, the lowest plasmons are: 6.92 eV along a, none under 8 eV (a zero at 0.11 eV is too damped) along b and none under 8 eV (a zero at 6.26 eV is too damped) along c.", "For light polarised along a, the ε₂ of the transitions between bands is already over 1 at 0.3 eV, the lowest energy that is looked at, so no onset is given. A clear window, in which it stays under 1 just above the plasmon, is looked for only where the plasmon lies under 5 eV.", "At 633 nm, depending on the polarisation, it reflects 55% along a, 53% along b and 56% along c, a contrast of 3 points.", "Between 0.5 and 5 eV, a small sphere of it in water absorbs with its most prominent peak at 4.76 eV, where its cross-section for each volume is 110 μm² per μm³ and ε is −1.4 + 3.0i for the polarisation that absorbs most. The sphere's plasmon needs ε₁ near −3.5 and a small ε₂.", "From 2.73 eV to 4.20 eV, ε₁ is negative for one polarisation and positive for another, and that is the widest of several such stretches. But to count as hyperbolic it has to be larger in size than ε₂ in both, and no such range is 0.05 eV wide. Within that stretch it comes nearest at 3.32 eV, where ε is −1.9 + 5.8i along a, 1.3 + 6.5i along b and −2.0 + 6.3i along c."]}, "run_times": {"this_property": ["r²SCAN single point with independent-particle optics (14 atoms, 160 k-points, 40-point k-mesh for the optics, 260 bands, k·p interpolation between the k-points): 4.2 min on 4 vCPUs (AMD EPYC)."]}}